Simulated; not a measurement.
{"fragment": "SiClF3", "formula": "SiClF3", "face": "HfSi(210)", "about": "Part of a network of reactions for the thermal atomic layer deposition of HfSi on itself. The slab was cut from the crystal at rev-vdW-DF2's lattice (a = 6.878, b = 3.778, c = 5.234 Å), and is 6.0 Å thick, with its lowest 42% of atoms held and Si outermost. In rev-vdW-DF2 it had the lowest surface energy of 39 endings of 9 low-index faces that aren't polar, each in its smallest cell, at chemical potentials midway between those of the film's equilibria with its two neighbouring solids. In rev-vdW-DF2's tests of this slab with Cl, CO and an adatom, a finer k-mesh than the energies' moved an energy of adsorption by up to 0.004 eV (0.2%), a wider cell (where the site was the same) by 0.009 eV (0.5%), and more held layers by 0.07 eV (4.1%), where the percentages are of those energies' mean size.", "method": "Plane-wave PAW DFT. rev-vdW-DF2 made the structures and vibrations, from starts that learned potentials proposed, and r²SCAN+rVV10, optB88-vdW and RPBE are single points on those structures. optB88-vdW is close kin to rev-vdW-DF2, so their agreement shows little, and RPBE has no dispersion, so it binds large fragments too weakly. A star marks what is adsorbed. Each fragment is alone in its cell on a clean face, where a film that grows is crowded and rough. Energies are electronic, with no zero-point energy unless they say so. The slab is Hf24Si24, with its lowest 20 atoms held, in a cell of 1.07 nm² by 25 Å, with a dipole correction. Its k-mesh is 2×2 shifted for structures and 3×3 for energies, which are extrapolated from a Gaussian smearing of 0.2 eV. Each energy had a search for lower electronic states. rev-vdW-DF2's also tested for a magnet, and the other methods have spin only where it found one. Free molecules and solids were relaxed in rev-vdW-DF2 too, in cells and meshes of their own, and each method has one cutoff for them and the slab. Atoms count as bonded within 1.22 times the sum of their covalent radii plus 0.1 Å, and hollows of different stacking aren't told apart. Wavenumbers are with the slab held still, so by the reduced mass the stretch of a bond to one of its atoms is too low, by up to about half where that atom is much the lighter.", "search": "The learned potential PET-MAD relaxed 112 starts, which were made by bringing the free molecule down onto the face, so a form that lies behind a barrier isn't among them. It then tried 96 changes to the lowest. Another learned potential relaxed 144 more starts. DFT relaxed 5 of the proposed structures.", "known_errors": ["Against 9 binding energies of H, O and small molecules on Ru, Rh and Ir, derived from measurements, the mean absolute error was 0.33 eV (29% of the mean size) in rev-vdW-DF2, 0.49 (43%) in r²SCAN+rVV10, 0.33 (29%) in optB88-vdW and 0.29 (25%) in RPBE. In rev-vdW-DF2, all of them were too strong. RPBE's error is mostly that of NH₃ and two alkanes, which it binds too weakly or not at all. In rev-vdW-DF2, 7 differences between them of over 0.2 eV (0.61 on average) were 25% off, and 100% had the right sign. So rev-vdW-DF2 missed our pass mark (0.2 eV and 25%, with differences under 50% off and 85% right in sign). Trends between faces are barely tested. No measured case had a halogen, a precursor or a large ligand, or was on Mo or a compound.", "A random 75 early fragments were searched again, about three times as hard and from another seed. In rev-vdW-DF2 that found a state over 0.1 eV lower (3% of a mean formation energy) in 6 of them, by at most 0.8 eV. The larger ones among them had had about 50 to 65 starts on PET-MAD, where later ones have 112."], "adsorption_energy_eV": {"reaction": "SiClF3(g) → SiClF3*", "rev-vdW-DF2": -0.44, "r²SCAN+rVV10": -0.55, "optB88-vdW": -0.53, "RPBE": 0.11, "range": "0.66 eV, 162% of their mean size (0.11 eV without RPBE)", "signs": "differ, but only by RPBE's"}, "formation_energy_eV": {"reaction": "3 HF(g) + SiH4(g) + HCl(g) → SiClF3* + 4 H2(g)", "rev-vdW-DF2": -5.08, "r²SCAN+rVV10": -5.53, "optB88-vdW": -5.35, "RPBE": -4.05, "range": "1.48 eV, 30% of their mean size (0.45 eV without RPBE)", "signs": "agree"}, "desorption": {"about": "Whole, by detailed balance with an ideal gas, assuming that every collision sticks with no barrier, on 15 sites a nm². It may react sooner. The adsorbate's atoms vibrate harmonically on a rigid slab, with imaginary modes and those under 50 cm⁻¹ raised to that, which understates the entropy of what is loosely bound.", "°C": [200, 300, 400], "rev-vdW-DF2_zero_point_change_on_adsorbing_eV": 0.02, "free_energy_of_adsorption_at_10_Pa_eV": {"rev-vdW-DF2": [0.75, 0.99, 1.22], "r²SCAN+rVV10": [0.64, 0.87, 1.1], "optB88-vdW": [0.66, 0.89, 1.13]}, "log10_rate_constant_per_s": {"rev-vdW-DF2": [11.9, 12.5, 12.9], "r²SCAN+rVV10": [10.7, 11.5, 12.1], "optB88-vdW": [10.9, 11.7, 12.2], "range": [1.2, 1.0, 0.8]}, "unbound_at_this_structure_or_too_weakly_bound_for_a_rate_in": ["RPBE"]}, "in_rev-vdW-DF2": {"bonded": "F to 1 Hf", "bonds_to_the_slab_Å": {"F4–Hf(s)": [2.48]}, "own_bonds_Å": {"F1–Si2": 1.57, "Si2–F3": 1.57, "Si2–F4": 1.61, "Si2–Cl5": 2.0}, "bader_charge_e": -0.08, "bader_charges_e": {"F1": -0.84, "Si2": 3.22, "F3": -0.83, "F4": -0.88, "Cl5": -0.74}, "work_function_eV": {"clean": 4.4, "with_it": 4.09}, "d_band_centre_of_the_bonded_atoms_when_clean_eV": 1.36, "largest_move_of_a_slab_atom_Å": 0.06, "wavenumbers_cm-1": "8 23 31 48 70 89 209 210 306 321 338 562 802 913 975", "poses_and_their_eV_above_it_on_the_structures_mesh": [["F to 1 Hf", 0.0], ["F to 1 Hf", 0.06]], "structure_Å": "F1 0.00 0.00 3.05; Si2 1.52 0.34 3.23; F3 2.03 -0.26 4.60; F4 2.34 -0.43 2.09; Cl5 1.88 2.31 3.13; Hf(s) 2.56 -0.60 -0.38"}, "run_times": ["a search for a fragment's poses with the learned potential PET-MAD (53 atoms): 329 s on 16 vCPUs (Intel Xeon).", "relaxations with a learned potential, and not DFT (53 atoms): 24 s on one shared H100.", "rev-vdW-DF2 relaxation of a slab, 6 runs (48 to 53 atoms): 67 to 443 s each on 16 vCPUs (AMD EPYC, Intel Xeon).", "rev-vdW-DF2 single point on a slab, with a search for lower electronic states, 3 runs (48 to 53 atoms): 46 to 285 s each on 16 vCPUs (AMD EPYC).", "r²SCAN+rVV10 single point on a slab, with a search for lower electronic states, 2 runs (48 to 53 atoms): 94 to 135 s each on 16 vCPUs (AMD EPYC).", "optB88-vdW single point on a slab, with a search for lower electronic states, 2 runs (48 to 53 atoms): 55 to 71 s each on 16 vCPUs (Intel Xeon).", "RPBE single point on a slab, with a search for lower electronic states, 2 runs (48 to 53 atoms): 33 to 104 s each on 16 vCPUs (AMD EPYC, Intel Xeon).", "rev-vdW-DF2 force constants of an adsorbate by finite differences in the DFT code (53 atoms): 440 s on 16 vCPUs (AMD EPYC)."]}